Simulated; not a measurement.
{"series": "(CH3)3CNH2* → CH3C(CH2)(CH3)NH2* + H*, on the clean faces of conductors", "what_changes": "the face", "about": "These values are gathered from the members' own records, and the series may have further members that aren't given here. A pair of members is compared in the methods that have both. The methods disagree on it if two put it in opposite orders, each by more than any stated margin, and it's otherwise too close to tell if one is within that margin. Signs are counted likewise. A percentage is null where the mean size is within the margin. Agreement between methods doesn't show that they're right.", "quantities": [{"quantity": "the reaction's energy, in eV", "methods_and_checks": ["Plane-wave PAW DFT. rev-vdW-DF2 made the structures and vibrations, from starts that learned potentials proposed, and r²SCAN+rVV10, optB88-vdW and RPBE are single points on those structures. optB88-vdW is close kin to rev-vdW-DF2, so their agreement shows little, and RPBE has no dispersion, so it binds large fragments too weakly. A star marks what is adsorbed. Each fragment is alone in its cell on a clean face, where a film that grows is crowded and rough. Energies are electronic, with no zero-point energy unless they say so. Against 9 binding energies of H, O and small molecules on Ru, Rh and Ir, derived from measurements, the mean absolute error was 0.33 eV (29% of the mean size) in rev-vdW-DF2, 0.49 (43%) in r²SCAN+rVV10, 0.33 (29%) in optB88-vdW and 0.29 (25%) in RPBE. In rev-vdW-DF2, all of them were too strong. RPBE's error is mostly that of NH₃ and two alkanes, which it binds too weakly or not at all. In rev-vdW-DF2, 7 differences between them of over 0.2 eV (0.61 on average) were 25% off, and 100% had the right sign. So rev-vdW-DF2 missed our pass mark (0.2 eV and 25%, with differences under 50% off and 85% right in sign). Trends between faces are barely tested. No measured case had a halogen, a precursor or a large ligand, or was on Mo or a compound."], "members": [{"member": "Co(0001)", "rev-vdW-DF2": 0.1, "r²SCAN+rVV10": 0.05, "optB88-vdW": 0.23, "RPBE": 0.54}, {"member": "Cu(111)", "rev-vdW-DF2": 0.83, "r²SCAN+rVV10": 0.67, "optB88-vdW": 0.89, "RPBE": 1.1}, {"member": "Ir(111)", "rev-vdW-DF2": -0.23, "r²SCAN+rVV10": -0.35, "optB88-vdW": -0.16, "RPBE": 0.06}, {"member": "Mo(110)", "rev-vdW-DF2": -0.56, "r²SCAN+rVV10": -0.65, "optB88-vdW": -0.47, "RPBE": -0.25}, {"member": "Ni(111)", "rev-vdW-DF2": 0.15, "r²SCAN+rVV10": 0.03, "optB88-vdW": 0.28, "RPBE": 0.58}, {"member": "Pt(111)", "rev-vdW-DF2": -0.07, "r²SCAN+rVV10": -0.24, "optB88-vdW": 0.04, "RPBE": 0.23}, {"member": "Rh(111)", "rev-vdW-DF2": -0.02, "r²SCAN+rVV10": -0.12, "optB88-vdW": 0.07, "RPBE": 0.28}, {"member": "Ru(0001)", "rev-vdW-DF2": -0.31, "r²SCAN+rVV10": -0.42, "optB88-vdW": -0.15, "RPBE": 0.06}, {"member": "TiN(100)", "rev-vdW-DF2": 0.9, "r²SCAN+rVV10": 0.66, "optB88-vdW": 0.79, "RPBE": 1.0}, {"member": "W(110)", "rev-vdW-DF2": -0.66, "r²SCAN+rVV10": -0.83, "optB88-vdW": -0.55, "RPBE": -0.38}, {"member": "β-Mo₂N(001)", "rev-vdW-DF2": -0.2, "r²SCAN+rVV10": -0.24, "optB88-vdW": -0.12, "RPBE": 0.09}], "agreement": {"margin": 0.05, "all methods but RPBE": {"on_each_member's_sign": {"agree": 7, "disagree": 1, "too_close_to_tell": 3}, "on_each_pair's_order": {"agree": 48, "disagree": 1, "too_close_to_tell": 6}}, "all methods": {"on_each_member's_sign": {"agree": 4, "disagree": 5, "too_close_to_tell": 2}, "on_each_pair's_order": {"agree": 48, "disagree": 1, "too_close_to_tell": 6}}, "r²SCAN+rVV10 against rev-vdW-DF2": {"on_each_member's_sign": {"agree": 8, "disagree": 0, "too_close_to_tell": 3}, "on_each_pair's_order": {"agree": 50, "disagree": 0, "too_close_to_tell": 5}, "mean_difference": -0.125, "mean_absolute_difference_as_percent_of_the_mean_size": 34.0, "mean_absolute_difference_in_changes_between_members_as_percent_of_their_mean_size": 11.9}, "optB88-vdW against rev-vdW-DF2": {"on_each_member's_sign": {"agree": 9, "disagree": 0, "too_close_to_tell": 2}, "on_each_pair's_order": {"agree": 49, "disagree": 1, "too_close_to_tell": 5}, "mean_difference": 0.0836, "mean_absolute_difference_as_percent_of_the_mean_size": 28.3, "mean_absolute_difference_in_changes_between_members_as_percent_of_their_mean_size": 12.1}, "RPBE against rev-vdW-DF2": {"on_each_member's_sign": {"agree": 6, "disagree": 4, "too_close_to_tell": 1}, "on_each_pair's_order": {"agree": 49, "disagree": 1, "too_close_to_tell": 5}, "mean_difference": 0.307, "mean_absolute_difference_as_percent_of_the_mean_size": 83.9, "mean_absolute_difference_in_changes_between_members_as_percent_of_their_mean_size": 17.1}}}, {"quantity": "the barrier, as the rise from the reactants to the highest of them, the top and the products, in eV", "methods_and_checks": ["Plane-wave PAW DFT. rev-vdW-DF2 made the structures and vibrations, from starts that learned potentials proposed, and r²SCAN+rVV10, optB88-vdW and RPBE are single points on those structures. optB88-vdW is close kin to rev-vdW-DF2, so their agreement shows little, and RPBE has no dispersion, so it binds large fragments too weakly. A star marks what is adsorbed. Each fragment is alone in its cell on a clean face, where a film that grows is crowded and rough. Energies are electronic, with no zero-point energy unless they say so. Against 15 barriers of small molecules on Ru, Rh, Ir and NiAl, derived from measurements (three are those of functionals that match molecular beams, one of them RPBE), the mean absolute error was 0.41 eV (46% of the mean size) in rev-vdW-DF2, 0.50 (55%) in r²SCAN+rVV10, 0.35 (39%) in optB88-vdW and 0.16 (18%) in RPBE. On average rev-vdW-DF2 put the 7 from the gas 0.56 eV (77%) too low, the 5 splittings on the surface 0.29 eV (31%) too low and the 3 recombinations 0.28 eV (22%) too high. In rev-vdW-DF2, 29 differences between them of over 0.2 eV (0.87 on average) were 58% off, and 86% had the right sign. So rev-vdW-DF2 missed our pass mark (0.2 eV and 25%, with differences under 50% off and 85% right in sign). RPBE met it. Trends between faces are barely tested. No measured case had a halogen, a precursor or a large ligand, or was on Mo or a silicide."], "members": [{"member": "Co(0001)", "rev-vdW-DF2": 0.83, "r²SCAN+rVV10": 0.93, "optB88-vdW": 0.94, "RPBE": 1.17}, {"member": "Cu(111)", "rev-vdW-DF2": 1.48, "r²SCAN+rVV10": 1.42, "optB88-vdW": 1.58, "RPBE": 1.77}, {"member": "Ir(111)", "rev-vdW-DF2": 0.63, "r²SCAN+rVV10": 0.56, "optB88-vdW": 0.75, "RPBE": 0.9}, {"member": "Mo(110)", "rev-vdW-DF2": 0.64, "r²SCAN+rVV10": 0.66, "optB88-vdW": 0.72, "RPBE": 0.87}, {"member": "Ni(111)", "rev-vdW-DF2": 0.78, "r²SCAN+rVV10": 0.8, "optB88-vdW": 0.89, "RPBE": 1.09}, {"member": "Pt(111)", "rev-vdW-DF2": 0.84, "r²SCAN+rVV10": 0.76, "optB88-vdW": 0.96, "RPBE": 1.12}, {"member": "Rh(111)", "rev-vdW-DF2": 0.64, "r²SCAN+rVV10": 0.6, "optB88-vdW": 0.75, "RPBE": 0.92}, {"member": "Ru(0001)", "rev-vdW-DF2": 0.57, "r²SCAN+rVV10": 0.56, "optB88-vdW": 0.69, "RPBE": 0.85}, {"member": "TiN(100)", "rev-vdW-DF2": 1.36, "r²SCAN+rVV10": 1.35, "optB88-vdW": 1.42, "RPBE": 1.6}, {"member": "W(110)", "rev-vdW-DF2": 0.59, "r²SCAN+rVV10": 0.58, "optB88-vdW": 0.68, "RPBE": 0.79}, {"member": "β-Mo₂N(001)", "rev-vdW-DF2": 0.65, "r²SCAN+rVV10": 0.68, "optB88-vdW": 0.73, "RPBE": 0.89}], "agreement": {"margin": 0.05, "all methods but RPBE": {"on_each_member's_sign": {"agree": 11, "disagree": 0}, "on_each_pair's_order": {"agree": 37, "disagree": 0, "too_close_to_tell": 18}}, "all methods": {"on_each_member's_sign": {"agree": 11, "disagree": 0}, "on_each_pair's_order": {"agree": 37, "disagree": 0, "too_close_to_tell": 18}}, "r²SCAN+rVV10 against rev-vdW-DF2": {"on_each_member's_sign": {"agree": 11, "disagree": 0}, "on_each_pair's_order": {"agree": 40, "disagree": 0, "too_close_to_tell": 15}, "mean_difference": -0.01, "mean_absolute_difference_as_percent_of_the_mean_size": 5.0, "mean_absolute_difference_in_changes_between_members_as_percent_of_their_mean_size": 18.9}, "optB88-vdW against rev-vdW-DF2": {"on_each_member's_sign": {"agree": 11, "disagree": 0}, "on_each_pair's_order": {"agree": 40, "disagree": 0, "too_close_to_tell": 15}, "mean_difference": 0.1, "mean_absolute_difference_as_percent_of_the_mean_size": 12.2, "mean_absolute_difference_in_changes_between_members_as_percent_of_their_mean_size": 7.2}, "RPBE against rev-vdW-DF2": {"on_each_member's_sign": {"agree": 11, "disagree": 0}, "on_each_pair's_order": {"agree": 39, "disagree": 0, "too_close_to_tell": 16}, "mean_difference": 0.269, "mean_absolute_difference_as_percent_of_the_mean_size": 32.9, "mean_absolute_difference_in_changes_between_members_as_percent_of_their_mean_size": 14.4}}}]}